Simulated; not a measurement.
{"formula": "K2Mo2O7", "space_group": "P-1", "property": "electronic permittivity and Born charges", "method": {"name": "HSE06 perturbation theory, with the ions held, on the structure from r²SCAN", "program": "dft", "known_error": "In our tests of HSE06 on 19 crystals without moments, the electronic permittivity was typically 2% from the measured one, and at worst 35% too low."}, "notes": ["The indices and the reflectance, at normal incidence, hold well below the gap and above the vibrations, and the polarisability is by Clausius and Mossotti's relation. A single permittivity is a mean over directions, and the single index and the reflectance follow from the mean electronic permittivity. The principal indices are listed lowest first, and the birefringence is their spread.", "Tensors have x along a and y in the plane of a and b, and a Born tensor is that of the atom at its site's listed position, with a row for each direction of the field. An element's sites are numbered in the structure's order.", "The structure's stability wasn't tested in HSE06.", "The remaining notes are on the crystal's structure and ground state.", "In a wide-gap oxide of Ti, V, Nb, Ta, Mo or W, the gap in r²SCAN is typically 0 to 15% below the measured edge of absorption, by our tests."], "structure": {"cell": {"a": 6.979, "b": 7.244, "c": 7.56, "alpha": 82.08, "beta": 68.34, "gamma": 85.66}, "sites": [["K", "2i", 0.1943, 0.3374, 0.3445], ["K", "2i", 0.2612, 0.8805, 0.0641], ["Mo", "2i", 0.2531, 0.4121, 0.8074], ["Mo", "2i", 0.3269, 0.8497, 0.5535], ["O", "2i", 0.0109, 0.5901, 0.1492], ["O", "2i", 0.1183, 0.9608, 0.7107], ["O", "2i", 0.2136, 0.708, 0.4531], ["O", "2i", 0.3232, 0.2703, 0.9814], ["O", "2i", 0.3511, 0.6494, 0.7665], ["O", "2i", 0.3789, 0.3142, 0.593], ["O", "2i", 0.4431, 0.0312, 0.3579]], "relaxed_in": "r²SCAN", "starting_structure": "a measured one from the Crystallography Open Database"}, "values": {"electronic_permittivity": 3.04, "refractive_index": 1.74, "principal_refractive_indices": [1.634, 1.757, 1.832], "birefringence": 0.198, "reflectance_below_the_gap": 0.073, "electronic_polarisability_Å3_per_formula_unit": 17.0, "electronic_permittivity_tensor": [[2.84, 0.11, -0.24], [0.11, 3.27, -0.08], [-0.24, -0.08, 3.0]], "born_charges_e": [{"site": "K1", "mean": 1.29, "tensor": [[1.5, 0, 0.24], [0.05, 1.17, -0.09], [0.19, 0.02, 1.21]]}, {"site": "K2", "mean": 1.36, "tensor": [[1.3, 0.02, -0.01], [0, 1.29, 0.13], [0.03, -0.09, 1.49]]}, {"site": "Mo1", "mean": 4.24, "tensor": [[3.56, -0.37, -0.89], [0.02, 4.6, 0.3], [-0.75, -0.24, 4.56]]}, {"site": "Mo2", "mean": 5.02, "tensor": [[4.01, 1.08, -1.07], [0.67, 6.52, -0.76], [-1.19, -0.09, 4.53]]}, {"site": "O1", "mean": -1.56, "tensor": [[-2.66, 0.12, 0.55], [0.02, -0.85, -0.11], [0.91, -0.28, -1.18]]}, {"site": "O2", "mean": -1.46, "tensor": [[-1.28, 0.54, 0.75], [0.48, -1.39, -0.63], [0.77, -0.66, -1.71]]}, {"site": "O3", "mean": -1.56, "tensor": [[-1.66, -0.94, -0.55], [-0.88, -2.02, -0.46], [-0.28, -0.26, -0.98]]}, {"site": "O4", "mean": -1.5, "tensor": [[-1.17, 0.55, -0.55], [0.57, -1.27, 0.63], [-0.87, 0.74, -2.05]]}, {"site": "O5", "mean": -2.12, "tensor": [[-0.91, -0.64, 0.32], [-0.41, -3.69, 1.33], [0.17, 1.38, -1.77]]}, {"site": "O6", "mean": -1.77, "tensor": [[-0.97, 0.55, 0.76], [0.6, -1.87, -1.46], [0.67, -1.26, -2.48]]}, {"site": "O7", "mean": -1.95, "tensor": [[-1.71, -0.9, 0.44], [-1.11, -2.5, 1.13], [0.36, 0.73, -1.62]]}]}, "ground_state": {"method": "r²SCAN", "program": "dft", "energy_above_hull_meV_per_atom": 0, "magnetic_order": "none"}, "run_times": {"this_property": ["HSE06 single point (22 atoms, 8 k-points): 10 s on 16 vCPUs (AMD EPYC).", "HSE06 DFPT permittivity and Born charges with their ground state (22 atoms, 8 k-points, further k-points of its own for the field's response): 96 s on 16 vCPUs (AMD EPYC).", "Together these used 28 vCPU-minutes."]}}